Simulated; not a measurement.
{"formula": "CaAuSb", "space_group": "P6_3/mmc", "property": "band gap", "method": {"name": "HSE06, without phonons or spin–orbit coupling, but for the values that name the coupling", "program": "dft", "known_error": "In our tests HSE06 closed several narrow gaps, of up to 0.3 eV, and an optical one of 0.75 eV. A zero can also be false where the real crystal has a lower symmetry."}, "notes": ["The remaining notes are on the crystal's structure and ground state.", "A real form can lie above another if it is made at high pressure or temperature. DFT can also misrank two forms, as r²SCAN puts rutile above anatase, and hcp Co above bcc."], "caution": "The crystal's structure or ground state is in some doubt; see the notes after the results.", "structure": {"cell": {"a": 4.651, "c": 8.211}, "sites": [["Ca", "2a", 0, 0, 0], ["Au", "2c", "1/3", "2/3", 0.25], ["Sb", "2d", "1/3", "2/3", 0.75]], "relaxed_in": "r²SCAN", "starting_structure": "a measured one from the Crystallography Open Database"}, "values": {"band_gap_eV": 0.0, "band_gap_with_spin_orbit_eV": 0.0}, "ground_state": {"method": "r²SCAN", "program": "dft", "energy_above_hull_meV_per_atom": 6, "band_gap_eV": 0.0, "band_gap_with_spin_orbit_eV": 0.0, "magnetic_order": "none"}, "notes_on_the_results": {"notes": ["The valence and conduction bands overlap, by at least 0.20 eV.", "When HSE06 is made self-consistent with spin–orbit coupling, any gap is still under 0.05 eV.", "The remaining notes are on the crystal's structure and ground state.", "Its volume ends 7% larger than in the measured structure from which it began, which is beyond the usual error.", "The crystal lies 6 meV per atom above another structure of this formula, one from OQMD in space group P6_3mc."]}, "run_times": {"this_property": ["HSE06 single point with band energies (6 atoms, 144 k-points, bands at 5 k-points): 1.8 min on 16 vCPUs (Intel Xeon).", "HSE06+SOC single point with band energies (6 atoms, 144 k-points, bands at 2 k-points): 2.6 min on 16 vCPUs (AMD EPYC).", "Together these used 70 vCPU-minutes."]}}